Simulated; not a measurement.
{"formula": "Y2NiGa2", "space_group": "C2/m", "property": "optical response and colour of a metal", "method": {"name": "r²SCAN", "program": "dft", "known_error": "In our tests on 21 metals, its reflectance near 633 nm missed the measured one by 4 percentage points in the median, but by 19 to 28 in copper, TiN and AuAl₂, and in an earlier test by 38 in VN."}, "notes": ["The spectrum is that of independent particles, without local fields or spin–orbit coupling. The free electrons' damping isn't calculated, but taken as 0.1 eV. The transitions between bands are smeared by 0.1 eV, and their lifetimes, which would smooth peaks and dips, are left out.", "A reflectance is a flat surface's at normal incidence, and the colour is that of its mirror reflection in daylight. They and ε are means over polarisations. The film is free-standing and has that mean ε, and the sunlight is AM1.5G. The sphere is far smaller than the wavelength, and a value for a range is a mean over photon energy.", "The lowest plasmon is taken as the first energy at which ε₁ rises through zero with an ε₂ under 2, or under 5 if that zero is sharp. The strongest peak of energy loss can lie far higher. Over 8 eV ε₁ often grazes zero, so the plasmon can be many eV wide, and another zero could have counted. Its energy hasn't been tested against measurement."], "values": {"unscreened_plasma_energy_of_free_electrons_eV": 2.95, "least_unscreened_plasma_energy_over_polarisations_eV": 1.71, "polarisation_of_plasmon_and_onset": "in the direction in which the crystal conducts best", "lowest_plasmon_eV": 13.77, "interband_onset_eV": null, "reflectance_percent": {"450 nm": 43, "550 nm": 49, "633 nm": 52, "650 nm": 54}, "permittivity_at_633_nm": {"ε1": -2.9, "ε2": 14}, "interband_ε2": {"0.5 eV": 56, "0.75 eV": 40, "1 eV": 32, "1.25 eV": 26, "1.5 eV": 23, "2 eV": 14, "3 eV": 10, "5 eV": 8.1}, "plasmonic_quality_−ε1/ε2_at_633_nm": 0.2, "colour_CIELAB": {"L*": 76, "a*": 0, "b*": 6, "C*": 6}, "sunlight_absorbed_by_an_opaque_piece_percent": 45, "daylight_through_a_10_nm_film_percent": 33, "width_of_hyperbolic_range_eV": 0.0, "absorption_of_a_small_sphere_in_water_um2_per_um3": {"400 to 700 nm": 21, "700 to 1350 nm": 6.2}, "mean_interband_ε2_from_800_to_2500_nm": 34}, "structure": {"cell": {"a": 10.551, "b": 4.209, "c": 10.359, "beta": 117.45}, "sites": [["Y", "4i", 0.0087, 0, 0.334], ["Y", "4i", 0.189, 0, 0.1158], ["Ni", "4i", 0.2765, 0, 0.6545], ["Ga", "4i", 0.3411, 0, 0.4403], ["Ga", "4i", 0.4833, 0, 0.1184]], "relaxed_in": "r²SCAN", "starting_structure": "a calculated one from the Alexandria database"}, "ground_state": {"method": "r²SCAN", "program": "dft", "energy_above_hull_meV_per_atom": 20, "magnetic_order": "none"}, "notes_on_the_results": {"notes": ["The free electrons' plasma energy is 2.95 eV (4.0 along b, 2.6 along a and 1.7 perpendicular to the ab plane). The plasmon is given for light polarised in the direction in which the crystal conducts best. That polarisation's ε₁ first rises through zero at 3.22 eV, but with an ε₂ of 6.6 that is too damped to count as a plasmon. The lowest zero that is sharp, or has little loss, is the plasmon at 13.77 eV.", "For light polarised in the direction in which the crystal conducts best, the ε₂ of the transitions between bands is already over 1 at 0.3 eV, the lowest energy that is looked at, so no onset is given. A clear window, in which it stays under 1 just above the plasmon, is looked for only where the plasmon lies under 5 eV.", "At 633 nm, by axis, ε is −5.6 + 16i at 6° from c, −2.3 + 14i along b and −0.66 + 13i nearly perpendicular to the bc plane. Depending on the polarisation, the reflectance runs from 48 to 58%, a contrast of 10 points.", "The absorption of a small sphere of it in water has no strong, clear peak between 0.5 and 5 eV, but rises to 54 μm² per μm³ by 5 eV. The sphere's plasmon needs ε₁ near −3.5 and a small ε₂.", "From 2.52 eV to 3.84 eV, ε₁ is negative for one polarisation and positive for another, and that is the widest of several such stretches. But to count as hyperbolic it has to be larger in size than ε₂ in both, and no such range is 0.05 eV wide. Within that stretch it comes nearest at 2.76 eV, where ε is −1.5 + 9.2i along b and 2.0 + 10i along c."]}, "run_times": {"this_property": ["r²SCAN single point with independent-particle optics (10 atoms, 300 k-points, 157 bands, k·p interpolation between the k-points): 48 s on 16 vCPUs (AMD EPYC)."]}}